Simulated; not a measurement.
{"formula": "Pt2GeSi2", "space_group": "P2_1/m", "property": "band gap", "method": {"name": "HSE06, without phonons or spin–orbit coupling", "program": "dft", "known_error": "In our tests HSE06 closed several narrow gaps, of up to 0.3 eV, and an optical one of 0.75 eV. A zero can also be false where the real crystal has a lower symmetry."}, "values": {"band_gap_eV": 0.0, "band_gap_with_spin_orbit_eV": null}, "structure": {"cell": {"a": 6.02, "b": 3.613, "c": 7.864, "beta": 92.35}, "sites": [["Pt", "2e", 0.1851, 0.25, 0.4753], ["Pt", "2e", 0.3006, 0.25, 0.8406], ["Ge", "2e", 0.566, 0.25, 0.3635], ["Si", "2e", 0.6876, 0.25, 0.9629], ["Si", "2e", 0.9166, 0.25, 0.7216]], "relaxed_in": "r²SCAN", "starting_structure": "a calculated one from the Alexandria database"}, "ground_state": {"method": "r²SCAN", "program": "dft", "energy_above_hull_meV_per_atom": 107, "band_gap_eV": 0.0, "band_gap_with_spin_orbit_eV": 0.0, "magnetic_order": "none"}, "notes_on_the_results": {"notes": ["HSE06 with spin–orbit coupling wasn't run, since so plain a metal would have no gap with it either."]}, "run_times": {"this_property": ["HSE06 single point with band energies (10 atoms, 96 k-points, bands at 6 k-points): 17 s on 16 vCPUs (AMD EPYC)."]}}